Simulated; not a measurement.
{"film": "amorphous In₂O₃", "defect": "an oxygen vacancy", "series": "Oxygen vacancies in amorphous In₂O₃, from site to site", "method": "Plane-wave PAW DFT in our DFT code, at the one k-point (¼, ¼, ¼) and at the film's own fixed lattice. r²SCAN found the structures, with the middle of a smooth cutoff at 330 eV in the searches and then at 540 eV. HSE06, DD-PBE0 and HISS are single points at those structures, at 510 eV. DD-PBE0 has 1/ε∞ = 0.243 of exact exchange, by the film's calculated ε∞, and HISS is a double range-separated hybrid. An even number of electrons was relaxed without spin, and then tested for a lower magnetic state in r²SCAN, but in the hybrids only at saddles with a narrow gap. \"HSE06, relaxed\" is no single point, but has each structure converged again in HSE06. At each charge DFT relaxed starting structures about the site, and for a full shell that stayed there a learned potential proposed more. The lowest form at the site was taken, which needn't be the lowest in the cell. Where hops were searched, it then settled, step by step, into any lower minimum that it reaches with its electrons kept, either over less than 0.2 eV or, if that minimum is no hop away, by a way no higher than its lowest hop. Values are for the settled form unless they say otherwise. A vacancy lies at that O site of the perfect film which is left over when all O are matched to those by the least movement, so it can move while trapped electrons stay on some of the same metals. An ionised one often settles at another site, and its main level then includes that move. Annealing, which wasn't done, would let an ionised one find lower sites and the glass close up further about it, and so raise its levels. A formation energy has the Fermi level at the conduction edge, counts O from ½O₂ and H from ½H₂ at rest, and has Kumagai and Oba's correction for a charge's images. A level (q/q′) is the Fermi level at which those charges tie. Levels are counted from the same method's conduction edge in the perfect cell, with its atoms at rest, so a negative one is in the gap and a positive one in the band. That edge is at Γ, from a 2×2×2 mesh. Electrons that spread over more than a quarter of the atoms are the band's, and give no value. Atoms' shares and charges, lengths and harmonic wavenumbers are r²SCAN's. A free energy adds the ideal gas and three modes for each atom that comes or goes, and no other change in the film's vibrations or edges. To see whether the glass itself had relaxed, each full shell's form was undone, with any missing O put back in the best of up to 25 holes. A form one hop away wasn't, and may include such a gain. It's the end of one of the lowest few hops, and others may end lower. In, Ga and Zn count as bonded to O within 2.65, 2.35 and 2.5 Å, and to H within 2.45, 2.2 and 2.25. A bond to O is broken or made if it passes that by 0.15 Å on both sides. Coordinates are in Å from the O, the vacant site, the H or the middle of two H.", "film's_making": "The film is modelled by 7 cubic, periodic and stoichiometric cells of 180 atoms, with no surface and no hydrogen of their own. A learned potential cooled each from a melt, at 30 K/ps from 1,900 to 700 K, at no pressure. Most compositions were cooled more slowly, but those like this one then tend to crystallise. 5 more of this film's cells were dropped for beginning to crystallise. r²SCAN relaxed the cells to zero pressure, though a cube keeps a shear stress of about 1 GPa, and aged them: it put a vacancy (neutral, and +2) or a proton at each O, or a hydride beside each metal atom, relaxed, undid that and relaxed again, and kept any form that was over 0.04 eV lower with no O–O or metal–metal bond. A wider search can still find lower ones. A sputtered or ALD film isn't made so, and its structure may differ.", "known_errors": "At 34 sites r²SCAN's search was repeated with twice the effort and another seed. Of their 60 forms, 49 kept their energy within 0.05 eV. Seven came out lower, by up to 0.4 eV (about 30% of r²SCAN's gap), and four higher, by up to 0.75. Forms in five compositions were relaxed again in cells eight times as large, in r²SCAN at the lower cutoff and with no new search. Some bare vacancies then gave their electrons to the band, and fell by 0.4 to 1.5 eV (30% of r²SCAN's gap or more), so the small cell can hold forms that a film wouldn't. They were all three neutral ones whose filled level lay within 0.3 eV of the conduction edge, three of 13 from there to 0.7, and seven of nine at +1 within 0.6, but none of 13 deeper forms. With electrons kept at the defect, 39 levels moved by 0.05 eV (root mean square; 4% of that gap), and 81 formation energies by 0.06, but 20 others, in which more than five atoms move over 0.5 Å, by 0.18 (15%). At the same structures, 16 r²SCAN levels differed in VASP by 0.04 eV, and 40 formation energies by 0.07 (root mean squares; 3 and 5% of the gap). From each method's conduction edge, 29 levels lay on average 0.57 eV higher in r²SCAN than in the RPA with G₀W₀'s edge, and 0.40 higher in HSE06 (19 and 14% of G₀W₀'s gap). DD-PBE0's and HISS's differed from the RPA's by 2 and 5% of it (root mean squares), though their gaps are 17% wider. Where the ionised vacancy barely stays at its site, how far it settles depends on the search. ", "lab_check": "We found no measured thermodynamic level or formation energy of this defect in an amorphous film, so those and their trends with composition are unchecked. In crystalline ZnO, each method makes the vacancy deep, with no stable +1 charge, as is observed. Its filled level's depth there was 32% (1.0 eV) less than its absorption peak's energy in HSE06, which misses our bar of 0.8 eV, and 9 to 11% less in DD-PBE0 and HISS. With no bar set, 53 neutral vacancies' filled levels in amorphous InGaZnO₄ were compared with the mean optical depths of states in two sorts of transistor, which were put down to vacancies only by comparison with DFT. On average HSE06's were 17 and 31% too shallow, DD-PBE0's 36 and 13% too deep, and HISS's within 15%. HSE06's gap of amorphous InGaZnO₄ is 21% under measured ones, and DD-PBE0's and HISS's are 8 to 9% over.", "cell": {"atoms": "In72 O108", "side_Å": 13.59, "film's_density_g/cm³": 6.77}, "site": "cell 7, site 78 (In4), an O that was chosen at random, apart from its cell's others", "that_O_in_the_perfect_film": {"its_metals_(and_how_many_O_each_has)": "In at 2.16 Å (5 O), In at 2.18 Å (6 O), In at 2.18 Å (6 O), In at 2.34 Å (6 O)", "Bader_charge_e": -1.3, "electron's_potential_energy_over_the_mean_at_O_eV": 0.06, "atoms_within_3.5_Å_xyz": "O 0.00 0.00 0.00; In 1.25 0.92 -1.51; In -0.77 -1.73 -1.07; In 1.39 0.58 1.58; In -1.80 -0.24 1.48; O -0.54 -2.56 0.94; O 0.22 -0.60 -2.74; O -0.24 0.02 2.85; O 2.47 1.56 -0.02; O -2.84 -0.99 -0.17; O 0.41 2.75 1.64; O -2.69 1.70 0.90"}, "cell's_gap_eV": {"r²SCAN": 1.05, "HSE06": 2.04, "DD-PBE0": 2.67, "HISS": 3.0, "HSE06, relaxed": 2.14}, "calculated_static_permittivity_in_the_correction": 15.9, "charges": [{"charge": "+2", "starting_structures": "25, of which 2 went to another place or bonding", "film's_change": {"furthest_move": "O by 0.93 Å", "move_over_0.5_Å": "4 O and 1 In", "bonds_broken": "3 In–O", "bonds_made": "3 In–O"}, "atoms_within_3.5_Å_xyz": "O 0.07 -0.34 -1.87; In -0.93 -1.91 -1.00; In 1.48 0.60 1.90; In 1.68 0.91 -1.64; O -0.40 0.10 2.65; O -0.47 -2.47 1.03; In -2.16 -0.25 1.64; O 2.27 1.53 0.17; O -2.80 -1.00 -0.17; O 0.44 2.76 1.73; O -2.81 1.68 0.94", "formation_energy_eV": {"r²SCAN": 2.3, "HSE06": 2.53, "DD-PBE0": 3.09, "HISS": 3.78, "HSE06, relaxed": 2.58}, "of_which_the_images'_correction_in_r²SCAN_eV": 0.3, "a_lower_form_one_hop_away": {"hop": "the vacancy moves", "barrier_in_r²SCAN_eV": 0.21, "formation_energy_eV": {"r²SCAN": 1.7, "HSE06": 1.7, "DD-PBE0": 2.27, "HISS": 2.67, "HSE06, relaxed": 1.75}}}, {"charge": "+1", "starting_structures": "4, of which 4 gave electrons to the conduction band", "no_form": "r²SCAN found none here, and the hybrids weren't tried."}, {"charge": "0", "starting_structures": "68, of which 55 gave electrons to the conduction band and 6 went to another place or bonding", "trapped_electrons": {"of_the_highest_filled_level": "In with 4 O has 14% (and gains 0.49 e), In with 4 O has 12% (and gains 0.45 e)", "closest_of_those_metals": "In–In at 2.88 Å, against 3.11 in the perfect film"}, "film's_change": {"furthest_move": "O by 1.34 Å", "move_over_0.5_Å": "12 O and 3 In", "bonds_broken": "8 In–O", "bonds_made": "9 In–O"}, "atoms_within_3.5_Å_xyz": "In 0.66 1.35 -0.81; In 1.32 0.19 1.74; In -0.80 -1.77 -1.14; O 0.27 -0.30 -2.29; In -2.06 -0.37 1.61; O -0.58 -2.46 0.85; O 0.31 2.51 1.01; O -0.43 -0.07 2.85; O -2.84 -0.97 -0.20; O -2.74 1.63 0.93; O 2.64 1.96 -0.73", "trapped_electrons'_Kohn–Sham_level_eV": {"r²SCAN": -0.06, "HSE06": -0.39, "DD-PBE0": -0.96, "HISS": -0.72, "HSE06, relaxed": -0.65}, "formation_energy_eV": {"r²SCAN": 3.74, "HSE06": 3.79, "DD-PBE0": 3.79, "HISS": 4.55, "HSE06, relaxed": 3.76}}], "level_(+2/0)_from_the_conduction_edge_eV": {"r²SCAN": 0.72, "HSE06": 0.63, "DD-PBE0": 0.35, "HISS": 0.39, "HSE06, relaxed": 0.59}, "that_level_with_the_lower_forms_one_hop_away_eV": {"r²SCAN": 1.02, "HSE06": 1.04, "DD-PBE0": 0.76, "HISS": 0.94, "HSE06, relaxed": 1.01}, "stable_charge_at_the_conduction_edge,_before_any_hop": {"r²SCAN": "+2", "HSE06": "+2", "DD-PBE0": "+2", "HISS": "+2", "HSE06, relaxed": "+2"}, "those_methods_agree_on_it": true, "notes": ["At charge 0, in r²SCAN, the highest filled level lies over the conduction edge or within 0.3 eV of it, so in a larger cell the band may take its electrons.", "At charge 0, the first starts gave no form, so further ones moved metals or an O by 1 to 3 Å, and how fast this one arises is unknown.", "At charge 0, a start in which the vacancy went to another site lay 0.6 eV lower in the search.", "At charge 0, the film doesn't go back once the defect is undone, but in r²SCAN stays 0.37 eV over where it began."], "note_on_the_runs": "A run of rough relaxations has up to four, with the time of all and the steps of the longest.", "run_times": ["rough r²SCAN relaxations of a search, in our DFT code, 22 runs (179 to 180 atoms): 52 to 569 s each on 8 vCPUs (AMD EPYC, Intel Xeon).", "relaxations with a learned potential, and not DFT, 2 runs (179 atoms): 7 to 8 s each on one shared H100.", "rough r²SCAN relaxations of a search, in our DFT code, 23 runs (179 to 180 atoms): 103 to 3,408 s each on 4 vCPUs (AMD EPYC, AMD EPYC 9755, Intel Xeon).", "r²SCAN relaxation and single point, in our DFT code, 3 runs (179 to 180 atoms): 353 to 518 s each on 8 vCPUs (AMD EPYC, AMD EPYC 9755).", "single points in HSE06, DD-PBE0, HISS, with the search for lower states, in our DFT code, 2 runs (179 to 180 atoms): 43 to 46 s each on one H200.", "HSE06 relaxation and single point, in our DFT code (179 atoms): 25 s on one H200.", "single points in HSE06, DD-PBE0, HISS, with the search for lower states, in our DFT code (179 atoms): 40 s on one H100.", "HSE06 relaxation and single point, in our DFT code, 2 runs (179 to 180 atoms): 21 to 31 s each on one H100.", "the molecule O₂ in each method, in our DFT code (2 atoms): 53 s on one H200.", "r²SCAN force constants by finite differences, in our DFT code (180 atoms): 318 s on 8 vCPUs (AMD EPYC).", "r²SCAN relaxation and single point, in our DFT code (180 atoms): 17 s on one H200.", "single points in r²SCAN, HSE06, DD-PBE0, HISS, with the search for lower states, in our DFT code (180 atoms): 144 s on one H200.", "single points in HSE06, with the search for lower states, in our DFT code (180 atoms): 45 s on one H200."]}